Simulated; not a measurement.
{"formula": "Hf8C3N2", "space_group": "C2/m", "property": "Bader charges", "method": {"name": "r²SCAN, with Bader's analysis of the density", "program": "our DFT code", "known_error": "In our tests on over 100 crystals, our DFT code's and VASP's mean charges of an element differed by 0.01 e in the median, and by about 0.3 e at most, in perchlorates, where our DFT code's match a calculation with all the electrons."}, "notes": ["Sites are numbered by element in the order of the structure's list, and are given only where an element's atoms differ by 0.05 e or more.", "A Bader charge is not an oxidation state: in a salt it's usually smaller, and in an alloy it also counts how the atoms share the space.", "Our own script averages the atoms' charges, and gives any maximum of the density on a bond between two like atoms of a non-metal or metalloid to those atoms.", "Electrons between the atoms, as in an electride, count as an atom's unless the density has a maximum there.", "The values leave out spin–orbit coupling."], "structure": {"cell": {"a": 11.225, "b": 6.47, "c": 5.648, "beta": 110.08}, "sites": [["Hf", "4i", 0.1223, 0, 0.7447], ["Hf", "4i", 0.3753, 0, 0.2664], ["Hf", "8j", 0.1241, 0.244, 0.2617], ["C", "2a", 0, 0, 0], ["C", "4h", 0, 0.2505, 0.5], ["N", "4i", 0.2496, 0, 0.4987]], "relaxed_in": "r²SCAN", "starting_structure": "a calculated one from the Alexandria database"}, "values": {"mean_charges_e": {"Hf": 1.37, "C": -2.32, "N": -2.0}, "charges_of_unlike_sites_e": {"Hf1": 1.44, "Hf2": 1.11, "Hf3": 1.46, "C1": -2.39, "C2": -2.28}, "mean_basin_volumes_Å3": {"Hf": 15.8, "C": 14.0, "N": 12.2}}, "ground_state": {"method": "r²SCAN", "program": "our DFT code", "energy_above_hull_meV_per_atom": 19, "magnetic_order": "none"}, "run_times": {"this_property": ["Our DFT code, r²SCAN single point with Bader charges (13 atoms, 480 k-points): 30 s on 16 vCPUs (AMD EPYC)."]}}